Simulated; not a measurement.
{"series": "Ions by the loss of X from SnI2X2, in the gas", "what_changes": "the ligand X", "about": "These values are gathered from the members' own records, and the series may have further members that aren't given here. A pair of members is compared in the methods that have both. The methods disagree on it if two put it in opposite orders, each by more than any stated margin, and it's otherwise too close to tell if one is within that margin. Signs are counted likewise. A percentage is null where the mean size is within the margin. Agreement between methods doesn't show that they're right.", "quantities": [{"quantity": "the threshold at 0 K of dissociative attachment, with the electron on what is lost, in eV", "methods_and_checks": ["A threshold is the least energy that an electron has to bring for the parts at rest, with no barrier or resonance calculated, and a negative one means that the step gives out energy. Single points in PySCF, in a triple-zeta basis with diffuse functions (quadruple zeta for CCSD(T)), on ωB97X-D3(BJ) structures, with a shared spin–orbit shift and, unless the value is vertical, zero-point energy. A member may never have been made. Each ion has the lowest form that any start reached. Other isomers weren't searched for, and may lie lower. Thresholds of attachment aren't checked against measurements."], "members": [{"member": "e⁻ + SnH2I2 → SnHI2 + H⁻ (X = H)", "ωB97M-V": 2.15, "PBE0-D3(BJ)": 2.17, "r²SCAN-D4": 2.06, "B2GP-PLYP-D3(BJ)": 2.28, "CCSD(T)": 2.21}, {"member": "e⁻ + SnMe2I2 → SnMeI2 + CH3⁻ (X = Me)", "ωB97M-V": 2.75, "PBE0-D3(BJ)": 2.75, "r²SCAN-D4": 2.6, "B2GP-PLYP-D3(BJ)": 2.76, "CCSD(T)": 2.76}, {"member": "e⁻ + SnCl2I2 → SnClI2 + Cl⁻ (X = Cl)", "ωB97M-V": -0.13, "PBE0-D3(BJ)": -0.16, "r²SCAN-D4": -0.23, "B2GP-PLYP-D3(BJ)": -0.14, "CCSD(T)": -0.07}], "agreement": {"margin": 0.05, "all methods": {"on_each_member's_sign": {"agree": 3, "disagree": 0}, "on_each_pair's_order": {"agree": 3, "disagree": 0}}, "PBE0-D3(BJ) against ωB97M-V": {"on_each_member's_sign": {"agree": 3, "disagree": 0}, "on_each_pair's_order": {"agree": 3, "disagree": 0}, "mean_difference": -0.00333, "mean_absolute_difference_as_percent_of_the_mean_size": 1.0, "mean_absolute_difference_in_changes_between_members_as_percent_of_their_mean_size": 1.7}, "r²SCAN-D4 against ωB97M-V": {"on_each_member's_sign": {"agree": 3, "disagree": 0}, "on_each_pair's_order": {"agree": 3, "disagree": 0}, "mean_difference": -0.113, "mean_absolute_difference_as_percent_of_the_mean_size": 6.8, "mean_absolute_difference_in_changes_between_members_as_percent_of_their_mean_size": 2.1}, "B2GP-PLYP-D3(BJ) against ωB97M-V": {"on_each_member's_sign": {"agree": 3, "disagree": 0}, "on_each_pair's_order": {"agree": 3, "disagree": 0}, "mean_difference": 0.0433, "mean_absolute_difference_as_percent_of_the_mean_size": 3.0, "mean_absolute_difference_in_changes_between_members_as_percent_of_their_mean_size": 4.9}, "CCSD(T) against ωB97M-V": {"on_each_member's_sign": {"agree": 3, "disagree": 0}, "on_each_pair's_order": {"agree": 3, "disagree": 0}, "mean_difference": 0.0433, "mean_absolute_difference_as_percent_of_the_mean_size": 2.6, "mean_absolute_difference_in_changes_between_members_as_percent_of_their_mean_size": 1.7}}}, {"quantity": "the threshold at 0 K of dissociative ionisation, in eV", "methods_and_checks": ["A threshold is the least energy that an electron has to bring for the parts at rest, with no barrier or resonance calculated, and a negative one means that the step gives out energy. Single points in PySCF, in a triple-zeta basis with diffuse functions (quadruple zeta for CCSD(T)), on ωB97X-D3(BJ) structures, with a shared spin–orbit shift and, unless the value is vertical, zero-point energy. A member may never have been made. Each ion has the lowest form that any start reached. Other isomers weren't searched for, and may lie lower. The check that follows covers only the members that are marked as within it. On 16 measured thresholds of dissociative ionisation (of halomethanes, three hydrides and three carbonyls), ωB97M-V is off by a mean of 0.25 eV (2.1%), which passes the limit of 3% that was set beforehand, as do its trends."], "members": [{"member": "e⁻ + SnH2I2 → SnHI2⁺ + H + 2 e⁻ (X = H)", "ωB97M-V": 10.53, "PBE0-D3(BJ)": 10.36, "r²SCAN-D4": 10.42, "B2GP-PLYP-D3(BJ)": 10.33, "CCSD(T)": 10.48}, {"member": "e⁻ + SnMe2I2 → SnMeI2⁺ + CH3 + 2 e⁻ (X = Me)", "ωB97M-V": 10.1, "PBE0-D3(BJ)": 9.94, "r²SCAN-D4": 9.8, "B2GP-PLYP-D3(BJ)": 9.92, "CCSD(T)": 10.04}, {"member": "e⁻ + SnCl2I2 → SnClI2⁺ + Cl + 2 e⁻ (X = Cl)", "ωB97M-V": 11.44, "PBE0-D3(BJ)": 11.35, "r²SCAN-D4": 11.39, "B2GP-PLYP-D3(BJ)": 11.29, "CCSD(T)": 11.37}], "agreement": {"margin": 0.05, "all methods": {"on_each_member's_sign": {"agree": 3, "disagree": 0}, "on_each_pair's_order": {"agree": 3, "disagree": 0}}, "PBE0-D3(BJ) against ωB97M-V": {"on_each_member's_sign": {"agree": 3, "disagree": 0}, "on_each_pair's_order": {"agree": 3, "disagree": 0}, "mean_difference": -0.14, "mean_absolute_difference_as_percent_of_the_mean_size": 1.3, "mean_absolute_difference_in_changes_between_members_as_percent_of_their_mean_size": 6.0}, "r²SCAN-D4 against ωB97M-V": {"on_each_member's_sign": {"agree": 3, "disagree": 0}, "on_each_pair's_order": {"agree": 3, "disagree": 0}, "mean_difference": -0.153, "mean_absolute_difference_as_percent_of_the_mean_size": 1.4, "mean_absolute_difference_in_changes_between_members_as_percent_of_their_mean_size": 18.7}, "B2GP-PLYP-D3(BJ) against ωB97M-V": {"on_each_member's_sign": {"agree": 3, "disagree": 0}, "on_each_pair's_order": {"agree": 3, "disagree": 0}, "mean_difference": -0.177, "mean_absolute_difference_as_percent_of_the_mean_size": 1.7, "mean_absolute_difference_in_changes_between_members_as_percent_of_their_mean_size": 3.7}, "CCSD(T) against ωB97M-V": {"on_each_member's_sign": {"agree": 3, "disagree": 0}, "on_each_pair's_order": {"agree": 3, "disagree": 0}, "mean_difference": -0.06, "mean_absolute_difference_as_percent_of_the_mean_size": 0.6, "mean_absolute_difference_in_changes_between_members_as_percent_of_their_mean_size": 1.5}}}, {"quantity": "the threshold at 0 K of dissociative attachment, with the electron on what remains, in eV", "methods_and_checks": ["A threshold is the least energy that an electron has to bring for the parts at rest, with no barrier or resonance calculated, and a negative one means that the step gives out energy. Single points in PySCF, in a triple-zeta basis with diffuse functions (quadruple zeta for CCSD(T)), on ωB97X-D3(BJ) structures, with a shared spin–orbit shift and, unless the value is vertical, zero-point energy. A member may never have been made. Each ion has the lowest form that any start reached. Other isomers weren't searched for, and may lie lower. Thresholds of attachment aren't checked against measurements."], "members": [{"member": "e⁻ + SnH2I2 → SnHI2⁻ + H (X = H)", "ωB97M-V": -0.44, "PBE0-D3(BJ)": -0.5, "r²SCAN-D4": -0.49, "B2GP-PLYP-D3(BJ)": -0.53, "CCSD(T)": -0.44}, {"member": "e⁻ + SnMe2I2 → SnMeI2⁻ + CH3 (X = Me)", "ωB97M-V": -0.44, "PBE0-D3(BJ)": -0.44, "r²SCAN-D4": -0.63, "B2GP-PLYP-D3(BJ)": -0.49, "CCSD(T)": -0.45}, {"member": "e⁻ + SnCl2I2 → SnClI2⁻ + Cl (X = Cl)", "ωB97M-V": -0.5, "PBE0-D3(BJ)": -0.49, "r²SCAN-D4": -0.49, "B2GP-PLYP-D3(BJ)": -0.58, "CCSD(T)": -0.51}], "agreement": {"margin": 0.05, "all methods": {"on_each_member's_sign": {"agree": 3, "disagree": 0}, "on_each_pair's_order": {"agree": 0, "disagree": 2, "too_close_to_tell": 1}}, "PBE0-D3(BJ) against ωB97M-V": {"on_each_member's_sign": {"agree": 3, "disagree": 0}, "on_each_pair's_order": {"agree": 0, "disagree": 0, "too_close_to_tell": 3}, "mean_difference": -0.0167, "mean_absolute_difference_as_percent_of_the_mean_size": 5.1, "mean_absolute_difference_in_changes_between_members_as_percent_of_their_mean_size": null}, "r²SCAN-D4 against ωB97M-V": {"on_each_member's_sign": {"agree": 3, "disagree": 0}, "on_each_pair's_order": {"agree": 0, "disagree": 1, "too_close_to_tell": 2}, "mean_difference": -0.0767, "mean_absolute_difference_as_percent_of_the_mean_size": 18.1, "mean_absolute_difference_in_changes_between_members_as_percent_of_their_mean_size": null}, "B2GP-PLYP-D3(BJ) against ωB97M-V": {"on_each_member's_sign": {"agree": 3, "disagree": 0}, "on_each_pair's_order": {"agree": 1, "disagree": 0, "too_close_to_tell": 2}, "mean_difference": -0.0733, "mean_absolute_difference_as_percent_of_the_mean_size": 15.9, "mean_absolute_difference_in_changes_between_members_as_percent_of_their_mean_size": null}, "CCSD(T) against ωB97M-V": {"on_each_member's_sign": {"agree": 3, "disagree": 0}, "on_each_pair's_order": {"agree": 2, "disagree": 0, "too_close_to_tell": 1}, "mean_difference": -0.00667, "mean_absolute_difference_as_percent_of_the_mean_size": 1.4, "mean_absolute_difference_in_changes_between_members_as_percent_of_their_mean_size": null}}}]}